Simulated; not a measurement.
{"material": "amorphous Ge₅₁Ta₄₉ oxide", "family": "optical oxide films and glasses", "design": {"base": "Ge", "second": "Ta", "second_percent": 49, "third": null, "third_percent": 0, "fourth": null, "fourth_percent": 0}, "nominal_atomic_percent": {"Ge": 15.72, "O": 69.18, "Ta": 15.1}, "method": "One cell of this glass, which learned potentials quenched from the melt and DFT then relaxed. One cell's values scatter about the glass's. Springs kept the hot anions from pairing. So fast a quench leaves more disorder than a real glass has, and the composition may really crystallise or unmix. VASP then calculated the cells in r²SCAN+rVV10 at one k-point, without spin. A cell counts as relaxed if no force is over 0.15 eV/Å. A learned potential proposes how the ions follow a strain or a field, and directions in which it slides are pinned. That can leave one cell's modulus a fifth too high. The moduli are Voigt's averages, an upper bound. Neighbours are counted within 1.32 times the cation's usual distance to its three nearest anions, and their means are over the cations. The mean bond length averages each kind of bond's median. The formation energy is from the elements' crystals and molecules, whose runs had their own cutoff and k-meshes, with no correction. The electrons' responses are plain r²SCAN's. The spectrum is of independent electrons on a finer mesh, with the empty bands raised by HSE06's shift. Tauc's line is fitted where α is 30,000 to 200,000 per cm, and no gap is given where it ends well below the cells' lowest transitions. The index is at 633 nm, from ε∞ in a finite field, with that spectrum's dispersion.", "check_against_measurements": {"summary": "Against measurements on dense films and bulk glasses of oxides and oxynitrides, this method's mean error, and its root-mean-square error in a change, were: density 1% low and 5% (45 cases); Young's modulus 18% low and 21% (29 cases); index 1% high and 3% (34 cases); dielectric constant κ 3% low and 37% (76 cases); Tauc gap 13% low and 23% (31 cases, and 1 with no value). Over amorphous materials of all sorts, they were 1% high and 2% for 50 bond lengths, and 1% high and 13% for 53 coordination numbers. No formation energy or thermal conductivity was compared.", "properties": {"density": {"bar": "met", "least_change_taken_as_resolved": "12%"}, "Young's modulus": {"bar": "missed, with an error in a change of 21% (23% among films), against a bar of 11% and 64% for predicting no change", "least_change_taken_as_resolved": "26%"}, "refractive index": {"bar": "missed, with an error in a change of 4.1% among films, against a bar of 3.5% and 19% for predicting no change", "least_change_taken_as_resolved": "7%"}, "dielectric constant κ": {"bar": "missed, with an error in a change of 37% (45% among films), against a bar of 15% and 90% for predicting no change", "least_change_taken_as_resolved": "57%"}, "Tauc gap": {"bar": "missed, with an error in a change of 23%, against a bar of 9% and 39% for predicting no change", "least_change_taken_as_resolved": "26%"}, "mean bond length": {"bar": "missed, with an error in a change of 2.7% among films, against a bar of 2% and 22% for predicting no change", "least_change_taken_as_resolved": "4%"}, "mean coordination number": {"bar": "missed, with an error in a change of 13% (15% among films), against a bar of 10% and 69% for predicting no change", "least_change_taken_as_resolved": "17%"}}}, "atoms_in_the_cell": {"Ge": 16, "O": 72, "Ta": 16}, "density_g_per_cm3": 5.902, "youngs_modulus_gpa": 79.683, "mean_coordination": 4.938, "mean_bond_length_angstrom": 1.874, "formation_energy_ev_per_atom": -2.429, "static_dielectric_constant": 12.162, "refractive_index": 1.918, "tauc_gap_ev": 5.036, "bulk_modulus_gpa": 51.642, "shear_modulus_gpa": 32.057, "electronic_dielectric_constant": 3.56, "hse06_gap_between_levels_at_gamma_ev": 5.003, "failures": [], "structure_from_the_learned_potential": {"cubic_cell_side_angstrom": 11.395, "positions_angstrom": {"Ge": [[10.054, 4.351, 4.782], [8.812, 2.797, 0.495], [7.23, 4.43, 3.647], [1.537, 3.025, 4.043], [2.861, 5.723, 5.849], [1.23, 10.349, 1.196], [0.459, 7.116, 4.26], [10.843, 10.771, 8.529], [2.544, 7.848, 8.054], [11.15, 7.578, 1.17], [11.131, 4.777, 0.041], [3.63, 10.62, 6.446], [8.259, 8.064, 2.884], [6.361, 9.875, 1.318], [3.956, 6.185, 10.191], [8.485, 1.482, 9.017]], "O": [[7.173, 0.215, 8.627], [11.213, 11.176, 1.758], [3.153, 9.068, 7.001], [0.126, 3.957, 9.939], [6.281, 8.885, 8.759], [11.128, 3.011, 4.362], [1.062, 10.937, 9.164], [5.183, 8.25, 4.422], [10.707, 5.751, 7.994], [3.738, 4.64, 9.471], [8.959, 4.359, 3.436], [8.944, 3.388, 8.773], [7.15, 8.351, 1.56], [6.246, 5.017, 2.329], [3.066, 7.614, 9.706], [4.112, 3.044, 7.443], [6.061, 10.255, 11.063], [3.342, 6.08, 0.423], [6.391, 2.361, 6.159], [5.312, 1.471, 1.988], [9.708, 8.216, 6.577], [9.399, 4.006, 6.374], [8.659, 9.35, 3.946], [10.993, 10.595, 6.821], [9.415, 4.429, 0.223], [5.684, 6.553, 10.071], [5.307, 10.962, 7.072], [10.086, 0.791, 9.181], [4.674, 1.005, 9.75], [2.538, 2.156, 9.236], [2.263, 11.317, 0.141], [0.48, 8.959, 0.413], [6.288, 2.927, 3.702], [7.509, 6.823, 3.892], [6.98, 5.247, 7.926], [7.465, 2.793, 1.578], [11.111, 6.525, 11.174], [1.957, 7.092, 5.156], [8.392, 1.713, 7.2], [3.342, 6.451, 7.379], [8.358, 10.681, 6.171], [9.664, 7.45, 2.045], [3.776, 10.177, 9.299], [4.795, 9.741, 2.087], [1.964, 4.705, 3.825], [10.22, 2.147, 1.274], [8.86, 1.49, 3.442], [8.074, 1.763, 10.689], [6.477, 0.282, 4.589], [0.43, 2.66, 7.491], [6.453, 7.416, 6.751], [6.405, 2.937, 8.671], [0.805, 6.877, 2.485], [11.254, 8.706, 4.436], [2.769, 0.51, 7.288], [0.812, 7.943, 8.049], [1.044, 4.598, 1.183], [8.607, 7.159, 9.091], [7.41, 11.105, 1.891], [1.972, 4.353, 6.443], [1.218, 1.868, 2.778], [3.532, 10.362, 4.733], [2.122, 9.673, 2.516], [7.026, 4.875, 5.392], [10.802, 5.902, 4.912], [10.13, 9.32, 9.186], [4.452, 5.626, 5.095], [3.702, 4.025, 2.112], [5.242, 3.369, 11.19], [2.396, 2.079, 5.223], [10.695, 11.385, 4.349], [3.344, 7.147, 2.828]], "Ta": [[2.367, 2.517, 7.095], [9.987, 9.927, 5.295], [10.318, 7.688, 8.182], [2.554, 5.535, 2.027], [6.837, 7.002, 8.639], [5.407, 3.311, 1.645], [5.661, 10.544, 9.289], [7.05, 1.199, 3.034], [10.68, 3.928, 8.257], [4.669, 2.933, 9.345], [2.668, 0.279, 9.701], [6.961, 0.483, 6.43], [3.692, 8.988, 3.358], [10.774, 1.24, 2.867], [7.468, 3.606, 7.068], [5.998, 6.742, 5.125]]}}, "structure_relaxed_by_dft": {"cubic_cell_side_angstrom": 11.359, "positions_angstrom": {"Ge": [[10.023, 4.339, 4.732], [8.772, 2.803, 0.504], [7.207, 4.506, 3.579], [1.583, 3.006, 4.003], [2.866, 5.71, 5.845], [1.218, 10.344, 1.202], [0.469, 7.098, 4.246], [10.75, 10.767, 8.519], [2.566, 7.842, 8.052], [11.134, 7.551, 1.149], [11.08, 4.751, 0.039], [3.607, 10.596, 6.422], [8.249, 8.014, 2.846], [6.387, 9.89, 1.31], [3.954, 6.137, 10.168], [8.361, 1.535, 8.985]], "O": [[7.142, 0.182, 8.587], [11.154, 11.156, 1.756], [3.154, 9.024, 6.937], [0.093, 3.895, 9.913], [6.227, 8.801, 8.773], [11.121, 3.01, 4.316], [1.003, 10.95, 9.164], [5.191, 8.254, 4.432], [10.734, 5.714, 7.948], [3.715, 4.606, 9.421], [8.94, 4.362, 3.372], [8.887, 3.408, 8.731], [7.179, 8.355, 1.501], [6.184, 5.028, 2.251], [3.069, 7.581, 9.711], [4.152, 3.03, 7.409], [6.046, 10.27, 11.029], [3.347, 6.031, 0.442], [6.35, 2.359, 6.095], [5.287, 1.448, 2.002], [9.714, 8.174, 6.556], [9.37, 3.97, 6.329], [8.611, 9.275, 3.954], [10.946, 10.573, 6.809], [9.351, 4.447, 0.221], [5.685, 6.485, 10.085], [5.278, 10.912, 7.067], [9.981, 0.829, 9.134], [4.651, 0.975, 9.703], [2.553, 2.179, 9.205], [2.258, 11.311, 0.153], [0.482, 8.947, 0.406], [6.248, 2.985, 3.67], [7.463, 6.745, 3.816], [6.812, 5.17, 7.897], [7.426, 2.796, 1.584], [11.089, 6.505, 11.102], [1.946, 7.081, 5.178], [8.354, 1.702, 7.143], [3.387, 6.453, 7.366], [8.314, 10.614, 6.141], [9.668, 7.363, 2.06], [3.723, 10.117, 9.262], [4.822, 9.716, 2.077], [1.972, 4.715, 3.867], [10.197, 2.184, 1.286], [8.83, 1.538, 3.489], [8.033, 1.754, 10.686], [6.411, 0.277, 4.569], [0.433, 2.609, 7.458], [6.521, 7.4, 6.737], [6.447, 2.81, 8.652], [0.835, 6.859, 2.472], [11.237, 8.698, 4.393], [2.75, 0.506, 7.295], [0.834, 7.95, 8.057], [1.019, 4.585, 1.203], [8.603, 7.049, 9.058], [7.433, 11.115, 1.904], [1.969, 4.359, 6.49], [1.244, 1.837, 2.754], [3.526, 10.371, 4.704], [2.128, 9.646, 2.502], [7.035, 4.874, 5.362], [10.749, 5.899, 4.887], [10.068, 9.286, 9.168], [4.461, 5.596, 5.089], [3.632, 3.947, 2.135], [5.225, 3.354, 11.142], [2.439, 2.091, 5.209], [10.647, 11.356, 4.345], [3.351, 7.125, 2.848]], "Ta": [[2.379, 2.526, 7.088], [9.957, 9.878, 5.289], [10.309, 7.647, 8.175], [2.544, 5.526, 2.043], [6.82, 6.935, 8.63], [5.355, 3.298, 1.65], [5.622, 10.487, 9.244], [7.018, 1.239, 3.054], [10.642, 3.886, 8.206], [4.676, 2.902, 9.312], [2.64, 0.283, 9.667], [6.933, 0.47, 6.404], [3.703, 8.978, 3.347], [10.73, 1.261, 2.886], [7.427, 3.597, 7.001], [5.991, 6.733, 5.129]]}}, "run_times": ["melt and quench on the learned potential PET-MAD-S 1.6 (with VASP's single points, to correct its pressure), 6 runs (97 to 104 atoms): 8,005 to 14,475 s each on 4 vCPUs (AMD EPYC, Intel Xeon).", "r²SCAN+rVV10 relaxation in VASP, 6 runs (97 to 104 atoms): 1,177 to 3,956 s each on 16 vCPUs (AMD EPYC, Intel Xeon).", "r²SCAN response to a field in VASP, 4 runs (97 to 104 atoms): 1,537 to 3,953 s each on 16 vCPUs (AMD EPYC, Intel Xeon).", "r²SCAN response to a field in VASP (again, by damped steps, as the Born charges had missed their sum rule) (104 atoms): 3,497 s on 16 vCPUs (AMD EPYC).", "r²SCAN+rVV10 force constants in VASP, 4 runs (97 to 104 atoms): 875 to 1,981 s each on 16 vCPUs (AMD EPYC).", "r²SCAN+rVV10 elastic constants in VASP, 5 runs (97 to 104 atoms): 1,348 to 2,736 s each on 16 vCPUs (AMD EPYC, Intel Xeon).", "HSE06 levels in VASP, 4 runs (97 to 104 atoms): 273 to 478 s each on 16 vCPUs (AMD EPYC, Intel Xeon).", "r²SCAN optical spectrum in VASP, 4 runs (97 to 104 atoms): 493 to 1,170 s each on 16 vCPUs (AMD EPYC).", "r²SCAN+rVV10 elastic constants in VASP, with no result: 1,988 s on 16 vCPUs (AMD EPYC)."]}